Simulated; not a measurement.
{"formula": "Hf6CoBi2", "space_group": "P-62m", "property": "phonon-limited electrical resistivity", "method": {"name": "Harmonic phonons and their coupling to the electrons by linear response in PBEsol, with spin–orbit coupling, and then the Boltzmann equation, whose result our own script scales to the converged plasma energy", "program": "dft", "known_error": "In our tests on 16 heavy metals it gave 0.6 to 1.3 times the measured resistivities, and typically 0.85 times."}, "notes": ["The mesh of phonons stands for a supercell 14 Å wide. The electrons' smearing of 0.4 eV, with which the phonons were calculated, can hide a weak charge-density wave. For the sums over the Fermi surface, the phonons and their coupling were interpolated onto a much denser mesh.", "The resistivity that is given without an axis is the inverse of the conductivity's mean over directions, the mean free path is a mean too, and the plasma energy a root mean square.", "In our tests on 19 superconductors, which were without spin–orbit coupling, λ in PBEsol missed the value inferred from experiment by a factor of 1.4 on average.", "It's in PBEsol since we don't run r²SCAN's linear response with spin–orbit coupling."], "caution": "Some of these results are doubtful; see the notes after them.", "values": {"resistivity_300K_microohm_cm": 68, "resistivity_by_axis_300K_microohm_cm": {"a": 180, "c": 30}, "resistivity_rise_300K_percent_per_K": 0.35, "resistivity_77K_microohm_cm": 14, "resistivity_of_8nm_wire_along_best_of_three_axes_300K_microohm_cm": 34, "current_weighted_mean_free_path_300K_nm": 3.0, "drude_lifetime_300K_fs": 7.1, "electronic_thermal_conductivity_by_wiedemann_franz_300K_W_per_m_K": 11, "plasma_energy_eV": 3.2, "plasma_energy_by_axis_eV": {"a": 1.7, "c": 5.0}, "root_mean_square_fermi_speed_1e6_m_per_s": 0.37, "states_of_both_spins_at_fermi_level_per_eV_per_atom": 0.59, "electron_phonon_coupling_lambda": 0.46, "transport_electron_phonon_coupling": 0.59, "phonon_energy_below_which_half_of_the_transport_coupling_lies_meV": 8.5, "phonon_energy_below_which_half_of_the_resistivity_at_77K_lies_meV": 7.6}, "structure": {"cell": {"a": 7.805, "c": 3.621}, "sites": [["Hf", "3f", 0.3886, 0, 0], ["Hf", "3g", 0.7661, 0, 0.5], ["Co", "1a", 0, 0, 0], ["Bi", "2d", "1/3", "2/3", 0.5]], "relaxed_in": "r²SCAN", "starting_structure": "a calculated one from the Materials Project"}, "ground_state": {"method": "r²SCAN", "program": "dft", "energy_above_hull_meV_per_atom": 0, "magnetic_order": "none"}, "notes_on_the_results": {"notes": ["The values aren't for the structure given, but for the one to which it relaxes again in PBEsol without spin–orbit coupling, where its volume is 2.2% smaller.", "In μΩ cm, the resistivity is 1207 times the transport coupling, λ_tr, over the square of the plasma energy in eV, times 0.98 for how fully 300 K excites the phonons, and times 0.99 for the rest: the current favours the states that scatter least, and the bands change within kT of the Fermi level. The rise with temperature and the value at 77 K are by Ziman's formula, which at 77 K lay 10 to 80% above the full Boltzmann equation in our tests.", "The mean free path is so short that a real crystal's resistivity would begin to saturate, below the value given. The wire is a square one along c, the best of three directions at right angles, whose walls scatter every electron diffusely. Wires in other directions may differ: in our two tests on cubic metals, they gave up to 7% more in NiAl, and about twice as much in ReO₃.", "The mean free path isn't scaled to the converged plasma energy, and its convergence with the mesh for the Fermi surface wasn't checked. With an eighth of the points on the mesh for the Fermi surface, the resistivity comes out within 1%, and the wire's differs by 1%. The full mesh's density of states is within 3% of the converged one. The phonons' own mesh wasn't refined."]}, "run_times": {"this_property": ["PBEsol single point, 2 runs (9 atoms): 8 s (63 k-points) and 36 s (686 k-points) on 4 vCPUs (AMD EPYC).", "PBEsol relaxation (9 atoms, 250 k-points, 5 steps): 26 s on 4 vCPUs (AMD EPYC).", "PBEsol+SOC DFPT electron–phonon coupling with its ground state, Boltzmann resistivity and Eliashberg equations (9 atoms, 128 k-points, 16-point q-mesh, 3,456-point fine k- and q-mesh): 51 min on 60 vCPUs (Intel Xeon).", "Together these used 51 vCPU-hours."]}}